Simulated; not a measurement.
{"material": "amorphous Hf₀.₉P₀.₁O₂.₀₅ on monolayer MoS₂", "family": "amorphous insulators on monolayer channels", "design": {"channel": "MoS2", "host": "Hf", "guest": "P", "share": 0.1, "nitrogen": 0}, "what": "one cell of amorphous Hf₀.₉P₀.₁O₂.₀₅", "formula": "Hf32O74P4", "method": "Quenched from the melt with the learned potential PET-MAD, which also gave the vibrations, and relaxed with its cell in r²SCAN (our DFT code). The gap with vibrations is from one snapshot, so its difference from the gap at rest is noisy. A gap is at Γ. It passes over one filled level for every 20 anions, and up to as many empty ones that are spread over fewer than ten atoms. The optical permittivity is from r²SCAN in VASP.", "check_against_measurements": {"summary": "This method failed its check, against 20 barriers for holes by photoemission on MoS₂ and WS₂ of one or more layers. A change of insulator was 1.31 eV off (root mean square), where 0.5 was allowed and predicting no change gives 1.28. The values were 1.0 eV off, and the worst, one each of TiO₂ and ZnO, 2.5 eV. Three changes of channel on silica were 0.95 eV off, against 0.57. Six conduction edges by internal photoemission were from 0.4 eV too low to 1.4 eV too high. These figures are from before hydrogen was tethered to the anions in the melt. The channel's gap, which the barrier for electrons subtracts, is unchecked, as are the density, the permittivity and the bonds.", "properties": {}}, "caveats": ["By our own rule, a cell is partly crystallised if its cations' strongest Bragg peak is over half a perfect crystal's. Glassy ones have 0.15 to 0.4 of it, and some lie between.", "The hybrid's gaps of these glasses can miss those of real films by about 2 eV either way. Silica's is 9.9 eV against a measured 8.9 (Afanas'ev and Stesmans, 2000)."], "quench_ps": 13.8, "partly_crystallised": false, "density_g_cm3": 7.964, "optical_permittivity_zz": 3.787, "gap_ev": {"r2scan": 4.737, "hse06": 5.866, "dielectric_dependent_pbe0": 6.772, "dielectric_dependent_pbe0_with_vibrations": 6.564}, "cations": {"Hf": {"anions_around": 6.375, "median_bond_angstrom": 2.101}, "P": {"anions_around": 4.0, "median_bond_angstrom": 1.54}}, "largest_force_left_ev_angstrom": 0.027, "structure_from_learned_potential": {"lattice_angstrom": [[11.371, 0.0, 0.0], [0.0, 11.371, 0.0], [0.0, 0.0, 11.371]], "sites_fractional": [["O", 0.9185, 0.8711, 0.7042], ["O", 0.5184, 0.6079, 0.7747], ["O", 0.4699, 0.0722, 0.1328], ["O", 0.5126, 0.9041, 0.2655], ["O", 0.329, 0.9587, 0.9547], ["Hf", 0.8448, 0.0294, 0.5861], ["O", 0.0902, 0.3564, 0.3002], ["O", 0.0824, 0.3416, 0.7769], ["O", 0.6884, 0.475, 0.2768], ["P", 0.0264, 0.2747, 0.3912], ["O", 0.5951, 0.2444, 0.9576], ["Hf", 0.044, 0.5104, 0.8679], ["O", 0.5106, 0.8985, 0.5009], ["O", 0.3999, 0.0861, 0.329], ["Hf", 0.3445, 0.8304, 0.5267], ["O", 0.8381, 0.7404, 0.0953], ["Hf", 0.3305, 0.6087, 0.7354], ["Hf", 0.284, 0.1343, 0.4471], ["Hf", 0.0455, 0.5197, 0.3799], ["Hf", 0.2447, 0.3231, 0.8708], ["Hf", 0.6255, 0.5623, 0.4182], ["O", 0.5843, 0.2351, 0.6441], ["O", 0.2223, 0.5045, 0.8225], ["Hf", 0.4959, 0.0961, 0.9623], ["O", 0.1127, 0.3902, 0.9923], ["O", 0.8796, 0.4409, 0.7617], ["O", 0.5346, 0.4084, 0.4807], ["O", 0.3252, 0.4582, 0.2578], ["O", 0.3363, 0.4045, 0.0231], ["O", 0.9403, 0.0159, 0.4433], ["O", 0.4152, 0.1297, 0.5605], ["Hf", 0.2075, 0.0624, 0.0617], ["O", 0.7575, 0.3154, 0.1392], ["O", 0.9335, 0.6191, 0.2845], ["O", 0.4634, 0.6034, 0.3675], ["O", 0.5428, 0.3549, 0.1608], ["Hf", 0.8849, 0.7575, 0.3969], ["Hf", 0.9265, 0.0406, 0.2731], ["Hf", 0.6833, 0.2857, 0.5095], ["O", 0.8602, 0.2252, 0.8859], ["O", 0.9253, 0.2167, 0.3252], ["O", 0.7576, 0.9482, 0.2544], ["O", 0.292, 0.7761, 0.3637], ["O", 0.6268, 0.5214, 0.9866], ["O", 0.1361, 0.112, 0.8965], ["Hf", 0.0055, 0.6704, 0.1215], ["O", 0.7015, 0.7205, 0.3668], ["Hf", 0.758, 0.8532, 0.7948], ["O", 0.3025, 0.9467, 0.1909], ["O", 0.2809, 0.2085, 0.7247], ["O", 0.011, 0.6296, 0.7258], ["O", 0.3144, 0.3045, 0.4753], ["O", 0.0977, 0.0283, 0.2304], ["Hf", 0.7721, 0.9084, 0.0737], ["Hf", 0.2931, 0.0369, 0.7913], ["O", 0.1544, 0.7605, 0.1848], ["P", 0.5603, 0.6883, 0.6766], ["Hf", 0.417, 0.3004, 0.6448], ["Hf", 0.2914, 0.6398, 0.2464], ["O", 0.2304, 0.9647, 0.465], ["O", 0.9145, 0.5538, 0.9948], ["O", 0.1076, 0.6646, 0.9709], ["Hf", 0.0682, 0.7759, 0.6465], ["Hf", 0.2059, 0.3819, 0.1452], ["O", 0.2036, 0.5623, 0.4261], ["P", 0.423, 0.9963, 0.2314], ["O", 0.595, 0.812, 0.7148], ["O", 0.1071, 0.9156, 0.0024], ["O", 0.3563, 0.6911, 0.0992], ["Hf", 0.5431, 0.0256, 0.6302], ["Hf", 0.6516, 0.9026, 0.3932], ["O", 0.7869, 0.8625, 0.5094], ["O", 0.7525, 0.4491, 0.5309], ["Hf", 0.1435, 0.8792, 0.3218], ["O", 0.3659, 0.9365, 0.6662], ["O", 0.869, 0.0713, 0.1014], ["O", 0.867, 0.925, 0.9209], ["Hf", 0.7634, 0.1877, 0.0168], ["Hf", 0.7553, 0.6325, 0.968], ["O", 0.6748, 0.0626, 0.4909], ["Hf", 0.836, 0.5635, 0.6502], ["Hf", 0.3614, 0.4674, 0.4369], ["Hf", 0.2466, 0.7829, 0.9968], ["O", 0.9877, 0.3727, 0.4779], ["O", 0.4796, 0.0631, 0.7945], ["O", 0.6594, 0.6339, 0.599], ["O", 0.2344, 0.7178, 0.6234], ["Hf", 0.0209, 0.9824, 0.8501], ["O", 0.6812, 0.8009, 0.9533], ["O", 0.9651, 0.8518, 0.2677], ["Hf", 0.5061, 0.3973, 0.9817], ["O", 0.4511, 0.6942, 0.596], ["O", 0.6616, 0.2631, 0.3295], ["O", 0.4251, 0.3652, 0.8177], ["O", 0.1462, 0.9111, 0.7498], ["Hf", 0.9321, 0.266, 0.7358], ["O", 0.0532, 0.8007, 0.47], ["O", 0.3366, 0.1774, 0.9507], ["O", 0.7825, 0.669, 0.7934], ["O", 0.109, 0.1872, 0.4473], ["O", 0.1248, 0.5461, 0.1992], ["O", 0.7103, 0.0035, 0.7146], ["O", 0.2118, 0.2109, 0.1512], ["P", 0.6593, 0.3516, 0.227], ["O", 0.6643, 0.035, 0.0025], ["O", 0.9292, 0.6171, 0.508], ["O", 0.3553, 0.4708, 0.6179], ["O", 0.8289, 0.2171, 0.5905], ["O", 0.3159, 0.7347, 0.8514], ["O", 0.9686, 0.0917, 0.713]]}, "structure_after_r2scan": {"lattice_angstrom": [[11.273, -0.154, -0.34], [-0.154, 11.319, -0.108], [-0.34, -0.108, 11.484]], "sites_fractional": [["O", 0.9212, 0.8645, 0.7123], ["O", 0.521, 0.5966, 0.7682], ["O", 0.4294, 0.087, 0.1272], ["O", 0.5113, 0.9232, 0.2495], ["O", 0.3476, 0.9573, 0.9324], ["Hf", 0.8338, 0.0334, 0.585], ["O", 0.1228, 0.3464, 0.3266], ["O", 0.0694, 0.3383, 0.7751], ["O", 0.7017, 0.4784, 0.2774], ["P", 0.0373, 0.2925, 0.4143], ["O", 0.5959, 0.2361, 0.9684], ["Hf", 0.0379, 0.509, 0.8651], ["O", 0.5065, 0.8995, 0.4998], ["O", 0.3832, 0.0767, 0.3357], ["Hf", 0.3423, 0.8226, 0.5387], ["O", 0.8385, 0.7328, 0.0967], ["Hf", 0.3273, 0.5959, 0.731], ["Hf", 0.2528, 0.1234, 0.4438], ["Hf", 0.0588, 0.5321, 0.3614], ["Hf", 0.2351, 0.3201, 0.8687], ["Hf", 0.6398, 0.5664, 0.4146], ["O", 0.5673, 0.2291, 0.6216], ["O", 0.2176, 0.4979, 0.8168], ["Hf", 0.4995, 0.0789, 0.9599], ["O", 0.1058, 0.3888, 0.9847], ["O", 0.8718, 0.4424, 0.7651], ["O", 0.542, 0.4129, 0.4631], ["O", 0.3171, 0.4673, 0.2462], ["O", 0.3293, 0.3957, 0.0253], ["O", 0.9334, 0.9953, 0.45], ["O", 0.3715, 0.1096, 0.5874], ["Hf", 0.2356, 0.07, 0.0367], ["O", 0.7649, 0.3202, 0.1434], ["O", 0.9379, 0.6437, 0.296], ["O", 0.472, 0.6023, 0.3631], ["O", 0.546, 0.3559, 0.1627], ["Hf", 0.8832, 0.7924, 0.3871], ["Hf", 0.9451, 0.0504, 0.2884], ["Hf", 0.6759, 0.2877, 0.5004], ["O", 0.8509, 0.2239, 0.8967], ["O", 0.9354, 0.2248, 0.3464], ["O", 0.7733, 0.9307, 0.2688], ["O", 0.3196, 0.7921, 0.3627], ["O", 0.6195, 0.5152, 0.9864], ["O", 0.1434, 0.116, 0.8839], ["Hf", 0.003, 0.6557, 0.1201], ["O", 0.6968, 0.7272, 0.3619], ["Hf", 0.7617, 0.8532, 0.7967], ["O", 0.2875, 0.9407, 0.1806], ["O", 0.263, 0.2165, 0.7224], ["O", 0.0126, 0.6245, 0.7251], ["O", 0.3371, 0.2847, 0.4594], ["O", 0.125, 0.054, 0.3103], ["Hf", 0.7889, 0.9056, 0.0805], ["Hf", 0.299, 0.0397, 0.7638], ["O", 0.1586, 0.7263, 0.206], ["P", 0.5595, 0.6784, 0.6735], ["Hf", 0.4012, 0.2926, 0.6463], ["Hf", 0.3269, 0.652, 0.2525], ["O", 0.2293, 0.9515, 0.4851], ["O", 0.9086, 0.5531, 0.9855], ["O", 0.1115, 0.6616, 0.9769], ["Hf", 0.0565, 0.7667, 0.6315], ["Hf", 0.1941, 0.3754, 0.1401], ["O", 0.2221, 0.5749, 0.4082], ["P", 0.4071, 0.0032, 0.2284], ["O", 0.5985, 0.8015, 0.7148], ["O", 0.1268, 0.9189, 0.992], ["O", 0.3687, 0.7068, 0.1015], ["Hf", 0.5399, 0.0336, 0.6265], ["Hf", 0.6403, 0.9039, 0.3912], ["O", 0.7708, 0.8706, 0.5139], ["O", 0.7596, 0.4525, 0.5246], ["Hf", 0.1579, 0.8736, 0.3222], ["O", 0.3905, 0.9166, 0.6813], ["O", 0.8748, 0.0753, 0.1213], ["O", 0.8759, 0.9329, 0.9274], ["Hf", 0.7652, 0.186, 0.0282], ["Hf", 0.7475, 0.6303, 0.9634], ["O", 0.6669, 0.0708, 0.4855], ["Hf", 0.8352, 0.5698, 0.6519], ["Hf", 0.3669, 0.4543, 0.4257], ["Hf", 0.2561, 0.7798, 0.9882], ["O", 0.9943, 0.4067, 0.473], ["O", 0.4874, 0.0844, 0.7896], ["O", 0.6561, 0.6273, 0.5973], ["O", 0.2252, 0.707, 0.6254], ["Hf", 0.0282, 0.978, 0.8413], ["O", 0.6876, 0.8035, 0.951], ["O", 0.9843, 0.8739, 0.2478], ["Hf", 0.4994, 0.3852, 0.9829], ["O", 0.4463, 0.6813, 0.5916], ["O", 0.6708, 0.2628, 0.3241], ["O", 0.4204, 0.3693, 0.8153], ["O", 0.1497, 0.9155, 0.7338], ["Hf", 0.914, 0.2652, 0.7472], ["O", 0.0648, 0.7931, 0.4524], ["O", 0.3487, 0.1812, 0.9415], ["O", 0.7829, 0.6693, 0.7953], ["O", 0.1037, 0.2121, 0.4988], ["O", 0.0692, 0.504, 0.1876], ["O", 0.7082, 0.0027, 0.7118], ["O", 0.1879, 0.2023, 0.1328], ["P", 0.6677, 0.3547, 0.2263], ["O", 0.6635, 0.0272, 0.0238], ["O", 0.9077, 0.674, 0.5319], ["O", 0.3463, 0.4596, 0.603], ["O", 0.8217, 0.2229, 0.591], ["O", 0.3213, 0.7205, 0.8511], ["O", 0.9552, 0.0919, 0.7202]]}, "run_times": ["r²SCAN and HSE06 on the channel in our DFT code, 2 runs (3 to 12 atoms): 8 to 30 s each on 16 vCPUs (AMD EPYC, Intel Xeon).", "melt, quench and vibrations of the glass with PET-MAD, 6 runs (110 atoms): 2,249 to 2,726 s each on 4 vCPUs (AMD EPYC).", "r²SCAN relaxation of the glass in our DFT code, 6 runs (110 atoms): 255 to 842 s each on 16 vCPUs (AMD EPYC).", "levels of the glass in our DFT code, once with HSE06 and twice with dielectric-dependent PBE0, 6 runs (110 atoms): 584 to 987 s each on 16 vCPUs (AMD EPYC, Intel Xeon).", "melt and quench of the film with PET-MAD, 16 runs (125 atoms): 1,835 to 2,173 s each on 4 vCPUs (AMD EPYC).", "relaxation of the sheet on the film with PET-MAD and D3, 16 runs (161 atoms): 470 to 1,150 s each on 4 vCPUs (AMD EPYC).", "r²SCAN+rVV10 relaxation of the stack in our DFT code, 16 runs (161 atoms): 101 to 200 s each on 16 vCPUs (AMD EPYC, Intel Xeon)."]}